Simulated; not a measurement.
{"material": "amorphous SiO₂/largely crystalline HfO₂ with an oxide layer of 50% P and 50% Y", "family": "dipole layers between amorphous silica and largely crystalline hafnia", "design": {"dopant": "P", "codopant": "Y", "share": 50}, "added_cations_1e14_per_cm2": {"P": 3.63, "Y": 3.63}, "method": "Learned potentials made this structure. NEP89 quenched the two films, and PET-MAD relaxed them, and then, with every mass set to 25 u, melted the middle of the stack at 5000 K, held it at 3200 K for 4.5 ps, cooled it to 1400 K in 9 ps and then to 100 K, and relaxed it. r²SCAN at 500 eV (PAW, Γ point, dipole correction) then relaxed it for up to 12 steps, towards 0.12 eV/Å. Atoms tagged 0 stayed where the potentials put them, and those tagged 2 moved as one body. A threshold shift is the vacuum step of a blank, which is the same stack with a layer of HfO₂, less this stack's. In trials with P alone, no chain of bonds joined the silica to the hafnia in 3 of 16 cells. The shift of such a cell is that of two separate faces with the oxide between them, and not of a bonded gate stack.", "check_against_measurements": "This method missed its check: for six elements, differences between mean shifts were 0.32 V off, where 0.25 was allowed and predicting no change gives 0.44. That supports a large change's direction, and not its size. The other quantities are unchecked. No measured shift was compared for P. Measured with Y alone, in other stacks: −0.14 V for 0.1 nm of its oxide, and −0.22 V for 0.7 nm (Zheng et al., IEEE Transactions on Electron Devices, 2022).", "limits": "There is no silicon channel, gate metal or fixed charge, and the layer was put at the interface by hand. The potentials have no explicit long-range electrostatics. PET-MAD's energies favour large dipoles more than r²SCAN's do, so it probably exaggerates differences between layers. The slab's free faces can set its gap.", "note": "This is one small glass. Its step scatters by about 0.8 V from glass to glass, so only the mean of many is a prediction. A state's shares are as the DFT code divides it among the atoms, and another division would give other shares.", "caution": "Some of these results are doubtful; see the notes after them.", "zero_of_the_shifts": "The blank only adds HfO₂ to HfO₂, which should shift nothing, yet its vacuum step lies 0.26 ± 0.05 V from that of the stack with no layer, for an unknown cause. So the zero of these shifts is unsure by about that much, and those from the blank were mostly more negative than the measured ones.", "threshold_shift_of_all_cells_V": {"mean": -0.352, "standard_error": 0.103, "cells": 126, "mean_from_the_stack_with_no_layer": -0.091}, "r2SCAN": {"vacuum_step_hafnia_less_silica_eV": -2.097, "slab_gap_eV": 4.094, "highest_filled_state_shares": {"O": 0.95, "Si": 0.0, "Hf": 0.03, "Y": 0.02, "P": 0.0}, "lowest_empty_state_shares": {"O": 0.39, "Si": 0.0, "Hf": 0.61, "Y": 0.0, "P": 0.0}, "threshold_shift_V": 0.479, "largest_force_left_eV_per_angstrom": 0.054, "dopants": {"P": {"effective_coordination_number": 3.93, "oxygen_bond_angstrom": 1.539, "share_of_its_oxygens_on_Si": 0.0, "share_of_its_oxygens_on_Hf": 0.47}, "Y": {"effective_coordination_number": 5.51, "oxygen_bond_angstrom": 2.273, "share_of_its_oxygens_on_Si": 0.06, "share_of_its_oxygens_on_Hf": 0.61}}, "Si_O_Si_bridges": 47, "oxygens_on_one_Si": 2, "O_O_bonds": 0}, "structure_from_the_learned_potentials": {"cell_angstrom": [10.5, 10.5, 30.0], "elements": "O O O O Si O Si O O O O O Si O O Si Si Si O Si Si O O O Si O Si O O Si O O O Si O O O O O Si Si O O Si O O O O O Si Si O O O O O O Si Si O Si O O O Si Si O O Si O O Si O O Hf Hf O O O O O O O O O Hf Hf O Hf O Hf Hf Hf Hf O O Hf O Hf O O O O O O O O Hf Hf O Hf Hf Hf O O O Hf O O O O O O Hf O Hf O O O O O O Hf Hf O O O Hf O O O O Hf Hf O O O O Y O Y O O Y O O P P O O P O P O O Y O O", "tags": "101100001101111010111001000011101101111100010001011101000000111001010010112112121122211212111222212212111212222211222221211211111212212111122212111111111111111111111111", "positions_angstrom": [[2.29, 7.275, 10.328], [8.443, 6.073, 7.917], [6.36, 4.877, 12.363], [5.132, 0.024, 12.081], [9.724, 2.888, 8.398], [2.887, 0.908, 8.103], [4.263, 3.494, 7.07], [10.034, 6.24, 5.907], [0.873, 9.357, 10.139], [2.565, 0.796, 12.915], [4.219, 4.968, 6.404], [9.93, 6.582, 10.262], [3.594, 1.764, 9.33], [4.791, 6.35, 10.697], [0.968, 5.466, 12.256], [7.697, 0.242, 5.928], [1.648, 1.711, 11.89], [8.454, 5.959, 6.284], [7.531, 1.119, 11.412], [2.321, 4.652, 11.916], [5.05, 5.884, 12.259], [3.634, 6.554, 8.265], [2.22, 6.694, 6.101], [10.498, 1.435, 11.77], [1.938, 1.7, 7.016], [7.77, 4.581, 5.693], [6.352, 8.117, 6.188], [4.83, 7.526, 6.043], [7.78, 5.149, 10.239], [6.106, 0.467, 10.842], [8.639, 3.366, 11.952], [3.028, 2.708, 6.314], [8.913, 8.84, 9.108], [9.037, 5.596, 9.326], [8.655, 2.882, 7.211], [9.169, 1.99, 9.623], [5.339, 7.091, 13.266], [3.675, 5.105, 12.699], [2.441, 1.663, 10.466], [8.978, 1.936, 11.236], [7.491, 9.409, 8.571], [9.236, 10.458, 5.484], [0.541, 7.594, 8.002], [1.633, 8.417, 11.227], [6.641, 9.567, 5.456], [3.904, 3.24, 8.663], [10.012, 4.357, 9.033], [6.608, 9.769, 9.88], [6.643, 8.289, 7.77], [3.404, 6.226, 9.84], [7.88, 4.802, 11.828], [2.898, 9.001, 12.004], [7.672, 0.173, 7.562], [0.423, 7.915, 12.219], [0.144, 10.117, 7.769], [0.609, 8.67, 5.601], [5.844, 3.1, 6.9], [0.024, 8.908, 8.85], [0.727, 7.261, 6.401], [7.322, 1.73, 5.376], [10.277, 6.461, 11.862], [1.899, 3.199, 12.42], [2.689, 4.825, 10.327], [1.306, 0.767, 5.844], [0.179, 10.134, 6.139], [3.726, 10.113, 12.83], [0.671, 2.4, 7.817], [7.112, 8.694, 15.02], [3.73, 6.478, 6.668], [7.495, 7.1, 5.642], [5.065, 1.337, 9.906], [7.357, 3.101, 6.282], [2.621, 0.688, 19.965], [4.843, 2.066, 17.265], [7.338, 7.277, 24.196], [0.737, 3.881, 20.291], [4.721, 7.112, 19.082], [8.486, 2.027, 24.624], [2.389, 3.398, 19.281], [8.812, 3.779, 22.811], [7.44, 5.498, 20.558], [10.212, 9.016, 20.992], [3.236, 5.524, 24.622], [0.838, 3.774, 22.618], [0.799, 9.027, 24.577], [0.829, 0.289, 20.463], [6.38, 0.29, 20.468], [8.487, 9.025, 24.624], [6.263, 3.86, 20.572], [6.086, 3.779, 22.611], [5.261, 7.59, 15.195], [3.907, 2.008, 19.096], [3.944, 9.011, 18.839], [7.338, 3.777, 24.198], [3.242, 9.031, 24.62], [6.045, 9.029, 24.565], [4.678, 9.029, 23.091], [10.146, 4.192, 18.597], [9.929, 9.028, 23.102], [3.241, 2.028, 24.62], [7.208, 4.594, 18.062], [3.557, 3.777, 22.803], [7.466, 9.035, 20.803], [10.142, 7.364, 18.872], [2.138, 8.424, 19.556], [3.562, 7.278, 22.811], [7.549, 7.405, 18.875], [4.677, 2.029, 23.091], [7.341, 0.276, 24.197], [0.797, 2.029, 24.579], [9.929, 2.028, 23.103], [2.091, 3.776, 24.201], [6.229, 7.304, 20.482], [7.261, 2.304, 19.934], [8.81, 7.28, 22.806], [6.041, 5.528, 24.568], [2.091, 7.277, 24.202], [6.088, 7.276, 22.61], [0.84, 7.28, 22.617], [4.89, 5.555, 21.035], [3.561, 0.28, 22.804], [10.042, 5.562, 20.867], [4.872, 8.65, 16.91], [2.096, 0.277, 24.203], [2.826, 10.117, 17.476], [0.856, 7.283, 20.5], [0.602, 0.277, 15.701], [10.466, 2.066, 20.875], [4.908, 3.869, 19.104], [0.793, 5.532, 24.569], [4.921, 9.024, 20.864], [8.483, 5.53, 24.621], [4.675, 5.527, 23.093], [3.624, 5.382, 19.322], [6.045, 2.03, 24.564], [4.93, 2.012, 20.948], [7.655, 0.173, 18.874], [8.817, 5.762, 19.04], [10.419, 10.282, 18.794], [8.814, 0.277, 22.811], [0.84, 0.276, 22.622], [6.089, 0.277, 22.611], [8.737, 9.075, 19.175], [9.925, 5.531, 23.097], [2.044, 5.618, 20.523], [1.391, 7.375, 16.183], [7.748, 3.811, 15.816], [4.17, 9.586, 14.304], [4.478, 0.187, 16.197], [6.797, 0.29, 16.3], [0.887, 9.205, 17.163], [1.498, 4.94, 15.646], [6.362, 6.0, 16.039], [7.186, 2.063, 17.663], [8.888, 5.915, 12.537], [8.765, 0.172, 14.854], [9.895, 1.154, 15.479], [2.289, 6.149, 16.154], [10.184, 2.356, 14.61], [9.332, 1.767, 16.803], [7.835, 9.754, 15.814], [8.83, 5.812, 16.768], [7.443, 5.1, 16.586], [8.777, 9.197, 16.889], [2.729, 5.824, 17.608], [10.14, 3.965, 16.214], [3.562, 6.465, 15.36], [5.073, 0.21, 18.948]]}, "structure_after_r2SCAN": {"cell_angstrom": [10.5, 10.5, 30.0], "elements": "O O O O Si O Si O O O O O Si O O Si Si Si O Si Si O O O Si O Si O O Si O O O Si O O O O O Si Si O O Si O O O O O Si Si O O O O O O Si Si O Si O O O Si Si O O Si O O Si O O Hf Hf O O O O O O O O O Hf Hf O Hf O Hf Hf Hf Hf O O Hf O Hf O O O O O O O O Hf Hf O Hf Hf Hf O O O Hf O O O O O O Hf O Hf O O O O O O Hf Hf O O O Hf O O O O Hf Hf O O O O Y O Y O O Y O O P P O O P O P O O Y O O", "tags": "101100001101111010111001000011101101111100010001011101000000111001010010112112121122211212111222212212111212222211222221211211111212212111122212111111111111111111111111", "positions_angstrom": [[2.24, 7.278, 10.304], [8.443, 6.073, 7.917], [6.332, 5.053, 12.405], [5.083, 0.072, 12.048], [9.724, 2.888, 8.398], [2.887, 0.908, 8.103], [4.263, 3.494, 7.07], [10.034, 6.24, 5.907], [0.851, 9.381, 10.141], [2.457, 0.834, 12.841], [4.219, 4.968, 6.404], [9.929, 6.591, 10.257], [3.569, 1.78, 9.32], [4.751, 6.45, 10.728], [0.95, 5.483, 12.229], [7.697, 0.242, 5.928], [1.577, 1.797, 11.838], [8.454, 5.959, 6.284], [7.481, 1.159, 11.4], [2.326, 4.704, 11.924], [4.997, 6.021, 12.301], [3.634, 6.554, 8.265], [2.22, 6.694, 6.101], [10.434, 1.545, 11.778], [1.938, 1.7, 7.016], [7.77, 4.581, 5.693], [6.352, 8.117, 6.188], [4.83, 7.526, 6.043], [7.752, 5.219, 10.234], [6.082, 0.488, 10.815], [8.521, 3.426, 11.914], [3.028, 2.708, 6.314], [8.91, 8.838, 9.11], [9.035, 5.603, 9.324], [8.655, 2.882, 7.211], [9.133, 2.009, 9.618], [5.177, 7.263, 13.294], [3.651, 5.184, 12.734], [2.386, 1.731, 10.428], [8.907, 2.003, 11.224], [7.491, 9.409, 8.571], [9.236, 10.458, 5.484], [0.541, 7.594, 8.002], [1.606, 8.424, 11.207], [6.641, 9.567, 5.456], [3.904, 3.24, 8.663], [10.012, 4.357, 9.033], [6.6, 9.782, 9.876], [6.643, 8.289, 7.77], [3.393, 6.26, 9.84], [7.828, 4.894, 11.823], [2.89, 9.032, 11.932], [7.672, 0.173, 7.562], [0.419, 7.933, 12.224], [0.144, 10.117, 7.769], [0.609, 8.67, 5.601], [5.844, 3.1, 6.9], [0.024, 8.908, 8.85], [0.727, 7.261, 6.401], [7.322, 1.73, 5.376], [10.264, 6.486, 11.856], [1.923, 3.241, 12.428], [2.718, 4.846, 10.341], [1.306, 0.767, 5.844], [0.179, 10.134, 6.139], [3.642, 10.203, 12.719], [0.671, 2.4, 7.817], [6.714, 9.13, 14.936], [3.73, 6.478, 6.668], [7.495, 7.1, 5.642], [5.03, 1.336, 9.884], [7.357, 3.101, 6.282], [2.084, 1.264, 19.786], [4.351, 2.568, 17.103], [6.814, 7.873, 24.038], [0.248, 4.474, 20.15], [4.225, 7.664, 18.957], [7.962, 2.624, 24.465], [1.882, 3.979, 19.139], [8.288, 4.375, 22.652], [6.929, 6.066, 20.442], [9.706, 9.6, 20.836], [2.712, 6.12, 24.463], [0.314, 4.371, 22.46], [0.275, 9.623, 24.418], [0.297, 0.903, 20.308], [5.863, 0.865, 20.324], [7.963, 9.622, 24.466], [5.735, 4.431, 20.39], [5.563, 4.376, 22.453], [4.836, 8.024, 15.114], [3.388, 2.569, 18.914], [3.459, 9.567, 18.676], [6.814, 4.373, 24.039], [2.718, 9.627, 24.462], [5.522, 9.625, 24.407], [4.154, 9.626, 22.932], [9.67, 4.768, 18.463], [9.406, 9.624, 22.943], [2.717, 2.624, 24.462], [6.763, 5.044, 18.035], [3.034, 4.373, 22.645], [6.945, 9.609, 20.662], [9.647, 7.931, 18.713], [1.623, 8.966, 19.323], [3.038, 7.874, 22.652], [7.052, 7.955, 18.754], [4.153, 2.625, 22.932], [6.817, 0.872, 24.039], [0.273, 2.625, 24.42], [9.405, 2.624, 22.944], [1.567, 4.372, 24.042], [5.721, 7.871, 20.34], [6.716, 2.828, 19.832], [8.286, 7.877, 22.647], [5.517, 6.124, 24.41], [1.567, 7.873, 24.043], [5.564, 7.872, 22.451], [0.316, 7.876, 22.459], [4.366, 6.108, 20.879], [3.037, 0.876, 22.646], [9.532, 6.16, 20.717], [4.412, 9.167, 16.816], [1.572, 0.873, 24.044], [2.357, 10.666, 17.302], [0.357, 7.872, 20.336], [0.131, 0.8, 15.608], [9.942, 2.671, 20.724], [4.387, 4.439, 18.911], [0.27, 6.128, 24.411], [4.392, 9.589, 20.72], [7.96, 6.126, 24.462], [4.151, 6.123, 22.934], [3.109, 5.949, 19.157], [5.521, 2.626, 24.406], [4.374, 2.61, 20.788], [7.15, 0.727, 18.733], [8.321, 6.327, 18.93], [9.915, 10.858, 18.655], [8.29, 0.873, 22.653], [0.316, 0.872, 22.463], [5.565, 0.873, 22.453], [8.233, 9.643, 19.039], [9.401, 6.127, 22.938], [1.533, 6.207, 20.367], [0.916, 7.943, 15.965], [7.202, 4.272, 15.763], [3.982, 9.786, 14.245], [3.997, 0.683, 16.021], [6.321, 0.771, 16.152], [0.409, 9.711, 17.069], [0.982, 5.483, 15.524], [5.796, 6.432, 16.092], [6.672, 2.558, 17.518], [8.877, 5.958, 12.548], [8.309, 0.668, 14.741], [9.421, 1.666, 15.382], [1.791, 6.702, 15.983], [9.698, 2.875, 14.521], [8.837, 2.271, 16.696], [7.381, 10.243, 15.695], [8.29, 6.299, 16.661], [6.92, 5.552, 16.547], [8.322, 9.731, 16.793], [2.218, 6.421, 17.452], [9.649, 4.49, 16.112], [3.076, 6.96, 15.188], [4.57, 0.776, 18.812]]}, "notes_on_the_results": {"known_limit": "The melt's height was fixed by an assumed volume for each oxide, mostly near its crystal's, so the added thickness largely repeats that input, and says little about which volumes suit a glass. Also, the blank's own HfO₂ opens about two Si–O–Si bridges a cell, and leaves about four more oxygens on one Si, so a gain in bridges against the blank needn't mean that a layer makes any. "}, "run_times": ["melt and quench of 2 cells with the learned potential PET-MAD, 64 runs (168 atoms): 2,067 to 4,628 s each on 4 vCPUs (AMD EPYC, Intel Xeon).", "r²SCAN relaxation, 128 runs (168 atoms): 126 to 1,154 s each on 16 vCPUs (AMD EPYC, Intel Xeon).", "HSE06 single point, 4 runs (168 atoms): 426 to 1,003 s each on 16 vCPUs (AMD EPYC, Intel Xeon)."]}